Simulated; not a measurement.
{"formula": "Ta2Ru3Pd3", "space_group": "Pmmm", "property": "orbital make-up of the electronic states", "method": {"name": "r²SCAN, with Löwdin's projections of the states", "program": "our DFT code", "known_error": "In our tests on 61 crystals, our DFT code and VASP agreed within 0.05 eV on a centre and 1 point on a share nine times in ten, but another choice of orbitals often changes a share by 10 to 60% of itself, and typically moves a centre by 0.1 eV, or by 0.3 for an early metal's d and 0.7 for a metal's p."}, "notes": ["Our DFT code projects the states on free atoms' orbitals, made orthogonal by Löwdin's method, and our own script averages over energy, so counts and shares are approximate.", "A shell's centre is the mean energy of the middle 80% of its filled states, over all its element's atoms, and its marks are the means around their 10% and 90% points. Its count includes its share of the bonds, so a formally empty shell has one too.", "Energies are from the Fermi level, and states are counted down to −12 eV, or −17 for Ta 5d. A shell may have gaps between its marks, so its centre is a mean and needn't be a level. Weight in a distant band can pull a mark far out, and the centre too.", "Densities of states are of both spins, and are converged to about 5%, except beside narrow peaks and in dips. Those at the Fermi level are averaged over about 0.1 eV, so beside a steep edge they take in its tail.", "The rest of the states lies in shells that aren't named, such as most elements' outer s, or in no orbital, as between the atoms. Most metals' empty p shells aren't projected on, so their neighbours' counts and shares take in part of that weight.", "These states are calculated without spin–orbit coupling, which would split Ta 5d."], "values": {"filled_shells": {"Ta 5d": {"electrons_per_atom": 3.7, "centre_eV": -3.15, "lower_mark_eV": -5.6, "upper_mark_eV": -0.9}, "Ru 4d": {"electrons_per_atom": 7.3, "centre_eV": -2.56, "lower_mark_eV": -5.2, "upper_mark_eV": -0.6}, "Pd 4d": {"electrons_per_atom": 9.1, "centre_eV": -3.9, "lower_mark_eV": -5.6, "upper_mark_eV": -1.7}}, "states_at_the_fermi_level_per_eV_per_atom": 0.61, "mean_states_per_eV_per_atom_in_ranges_from_the_fermi_level": {"−1.5 to 0 eV": 0.95, "−0.3 to 0 eV": 0.69, "0 to 0.3 eV": 0.62, "0 to 1.5 eV": 0.5}, "shares_at_the_fermi_level_percent": {"Ru 4d": 54, "Pd 4d": 22, "Ta 5d": 12, "the rest": 11}, "states_at_the_fermi_level_per_eV_per_atom_of_its_element": {"Ta 5d": 0.3, "Ru 4d": 0.89, "Pd 4d": 0.36}}, "structure": {"cell": {"a": 3.894, "b": 3.997, "c": 7.589}, "sites": [["Ta", "2q", 0, 0, 0.2439], ["Ru", "1b", 0.5, 0, 0], ["Ru", "1d", 0.5, 0, 0.5], ["Ru", "1e", 0, 0.5, 0], ["Pd", "1g", 0, 0.5, 0.5], ["Pd", "2t", 0.5, 0.5, 0.2497]], "relaxed_in": "r²SCAN", "starting_structure": "a calculated one from the Materials Project"}, "ground_state": {"method": "r²SCAN", "program": "our DFT code", "energy_above_hull_meV_per_atom": 52, "magnetic_order": "none"}, "notes_on_the_results": {"notes": ["Within 1.5 eV of the Fermi level the density of states, per eV and atom and averaged over about 0.1 eV, is highest (1.28) at −1.40 eV. Within 1.5 eV of the Fermi level it is lowest (0.18) at +1.05 eV."]}, "run_times": {"this_property": ["Our DFT code, r²SCAN single point with density of states (8 atoms, 405 k-points, 2,601-point k-mesh for the density of states): 34 s on 16 vCPUs (Intel Xeon)."]}}